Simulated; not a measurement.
{"material": "Cu on GaN(0001)", "family": "contacts to nitride semiconductors", "design": {"semiconductor": "GaN", "face": "(0001)", "contact": "Cu"}, "name": "Cu on GaN(0001)", "semiconductor": "GaN", "semiconductor_face": "(0001)", "contact": "Cu", "contact_structure": "fcc", "contact_space_group": "Fm-3m", "spin": "none, so any magnetic order is left out", "terminating_element": null, "segregated_element": null, "method": "Periodic cells of alternating semiconductor and contact, each with two interfaces and its own orientation of the contact, which takes the strain. The learned potential PET-MAD chose each cell's endings and arrangement. Our DFT code then relaxed all but the semiconductor's middle in r²SCAN (PAW, 480 eV). A barrier joins r²SCAN's Fermi level to the bulk's HSE06 band edges through the electrostatic potential in that middle, with spin–orbit coupling in the valence edge. It is the named face's, and the interface energy is the mean of that face's and the opposite one's. The interface energy is against the bulk semiconductor and the strained contact, whose strain energy is the learned potential's, at the chemical potentials given, and against the pure element for any added atoms. A relaxation has settled once its forces are under 0.12 eV/Å and the next step promises under 0.03 eV, or once they are under 0.35 eV/Å and two steps have gained under 0.03 eV.", "check_against_measurements": {"summary": "This method failed its comparison with measurements on such contacts. Against published electron barriers of 13 contacts on GaN and AlN, it was 1.16 eV off (root mean square), though studies of n-type and p-type layers differ by more than that among themselves. Within one study, the difference between two contacts was 1.00 eV off, which is worse than the 0.42 eV of predicting none. AlGaN₂, BN, most compounds and interface energies are unchecked. That comparison came before the search was made to favour stoichiometric faces, and a rerun of most of its cases was still worse than predicting none. The calculated gaps of GaN and AlN are 3.15 and 5.61 eV, against a measured 3.43 (Liu et al., MRS Proceedings) and 6.02 (Physical Review B 82, 075208, 2010). So these values are this method's, and aren't known to be a real contact's.", "properties": {}}, "notes": ["on this polar face the barrier is rough, as the potential's slope in the semiconductor's middle is followed in a straight line to the face", "every interface is clean and at 0 K; the search lets the outer 3 to 4 Å of each crystal mix, which for a reactive metal can take up most or all of the contact, as that may be only 11 Å thick", "the search is short and can miss the lowest arrangement, and the barriers have no image lowering or band bending", "the k-mesh is shifted to leave out the zone's centre, so states at a band's very edge aren't sampled; a negative barrier means that the Fermi level lies in the band, and its size is rough", "VASP supplied the band edges' small steps from the k-mesh to the true extrema, and the spin–orbit shift", "the search could add or remove outer atoms, so the element that meets the contact needn't be the one that usually ends this face"], "electron_barrier_eV": 1.36, "hole_barrier_eV": 1.79, "hse06_band_gap_eV": 3.15, "interface_energy_J_per_m2": 1.74, "values_are": "means over the cells", "cells_without_a_result": 0, "barrier_standard_error_eV": 0.16, "barrier_standard_error_is": "from the 0.27 eV by which such a contact's cells usually scatter", "chemical_potentials_against_the_elements_eV": {"Ga": -0.65, "N": -0.65, "Cu": 0.0}, "cells": [{"contact_face": "(111)", "contact_strains_percent": [-3.7, -3.7], "area_angstrom2": 61.6, "formula": "Cu81Ga70N63", "electron_barrier_eV": 1.38, "hole_barrier_eV": 1.78, "interface_energy_J_per_m2": 1.57, "rough_electron_barrier_at_the_opposite_face_eV": 0.37, "k_mesh": [4, 4, 1], "largest_force_eV_per_angstrom": 0.116, "relaxation_settled": true, "thickest_mixed_layer_angstrom": 0.0, "contact_atoms": 81, "contact_atoms_over_3.6_angstrom_from_the_semiconductors": 60, "structure_from_the_learned_potential": {"lattice_angstrom": [[-1.594, 8.284, 0.0], [-6.377, -5.523, 0.0], [-2.732, 0.035, 39.987]], "species": ["Cu", "Cu", "Cu", "Cu", "Cu", "Cu", "Cu", "Cu", "Cu", "Cu", "Cu", "Cu", "Cu", "Cu", "Cu", "Cu", "Cu", "Cu", "Cu", "Cu", "Cu", "Ga", "Ga", "Ga", "Ga", "Ga", "Ga", "Ga", "N", "N", "N", "N", "N", "N", "N", "Ga", "Ga", "Ga", "Ga", "Ga", "Ga", "Ga", "N", "N", "N", "N", "N", "N", "N", "Ga", "Ga", "Ga", "Ga", "Ga", "Ga", "Ga", "N", "N", "N", "N", "N", "N", "N", "Ga", "Ga", "Ga", "Ga", "Ga", "Ga", "Ga", "N", "N", "N", "N", "N", "N", "N", "Ga", "Ga", "Ga", "Ga", "Ga", "Ga", "Ga", "N", "N", "N", "N", "N", "N", "N", "Ga", "Ga", "Ga", "Ga", "Ga", "Ga", "Ga", "N", "N", "N", "N", "N", "N", "N", "Ga", "Ga", "Ga", "Ga", "Ga", "Ga", "Ga", "N", "N", "N", "N", "N", "N", "N", "Ga", "Ga", "Ga", "Ga", "Ga", "Ga", "Ga", "N", "N", "N", "N", "N", "N", "N", "Ga", "Ga", "Ga", "Ga", "Ga", "Ga", "Ga", "N", "N", "N", "N", "N", "N", "N", "Ga", "Ga", "Ga", "Ga", "Ga", "Ga", "Ga", "Cu", "Cu", "Cu", "Cu", "Cu", "Cu", "Cu", "Cu", "Cu", "Cu", "Cu", "Cu", "Cu", "Cu", "Cu", "Cu", "Cu", "Cu", "Cu", "Cu", "Cu", "Cu", "Cu", "Cu", "Cu", "Cu", "Cu", "Cu", "Cu", "Cu", "Cu", "Cu", "Cu", "Cu", "Cu", "Cu", "Cu", "Cu", "Cu", "Cu", "Cu", "Cu", "Cu", "Cu", "Cu", "Cu", "Cu", "Cu", "Cu", "Cu", "Cu", "Cu", "Cu", "Cu", "Cu", "Cu", "Cu", "Cu", "Cu", "Cu"], "cartesian_positions_angstrom": [[-6.389, -2.763, -16.418], [-7.165, 1.371, -16.42], [-3.98, 4.152, -16.416], [-3.193, 6.431, -16.366], [-5.584, -0.448, -16.366], [-2.378, 2.3, -16.365], [-6.375, 3.683, -16.351], [-1.593, 4.602, -16.336], [-3.186, -0.0, -16.299], [-4.77, 1.869, -16.276], [-4.016, -2.304, -16.262], [-0.776, 0.435, -16.264], [-6.557, -1.478, -14.283], [-2.782, 3.66, -14.282], [-1.808, 6.1, -14.282], [-4.637, 0.422, -14.246], [-2.806, -1.46, -14.243], [-6.358, 2.242, -14.25], [-5.132, 4.424, -14.244], [-6.038, -3.894, -14.245], [-2.102, 1.057, -14.24], [-0.273, -0.152, -12.724], [-4.514, 2.598, -12.724], [-4.774, -2.446, -12.721], [-6.412, 0.201, -12.62], [-1.395, 2.698, -12.619], [-3.338, 5.385, -12.62], [-3.189, -0.003, -12.436], [-1.617, 8.262, -10.751], [-4.746, 2.75, -10.751], [-4.784, -2.727, -10.749], [-3.202, 5.497, -10.698], [-6.385, 0.03, -10.698], [-1.558, 2.759, -10.698], [-3.184, 0.002, -10.558], [-6.348, -3.701, -10.078], [-6.368, 1.874, -10.079], [-4.808, 4.591, -10.078], [-1.589, 4.604, -10.058], [-1.574, -0.948, -10.013], [-3.167, 1.871, -10.013], [-4.811, -0.919, -10.012], [-6.367, -3.689, -8.132], [-4.79, 4.601, -8.132], [-6.371, 1.852, -8.133], [-1.591, 4.603, -8.121], [-1.584, -0.93, -8.089], [-3.18, 1.853, -8.088], [-4.792, -0.92, -8.088], [-3.185, 0.001, -7.451], [-1.577, 2.764, -7.454], [-3.192, 5.51, -7.454], [-6.383, 0.013, -7.454], [-4.783, 2.768, -7.453], [-7.962, 2.763, -7.453], [-4.783, -2.765, -7.453], [-4.781, -2.763, -5.514], [-6.379, 0.006, -5.514], [-3.188, 0.0, -5.511], [-4.782, 2.762, -5.514], [0.002, 0.0, -5.514], [-1.587, 2.762, -5.514], [-3.189, 5.517, -5.514], [-6.374, -3.682, -4.861], [-1.592, 4.603, -4.862], [-4.783, -0.919, -4.865], [-6.375, 1.844, -4.86], [-1.593, -0.922, -4.865], [-3.185, 1.843, -4.865], [-4.782, 4.602, -4.861], [-6.377, -3.682, -2.917], [-1.594, 4.602, -2.917], [-4.783, -0.92, -2.917], [-6.377, 1.841, -2.917], [-1.594, -0.92, -2.917], [-3.188, 1.841, -2.917], [-4.783, 4.602, -2.917], [-4.783, -2.761, -2.277], [-6.377, 0.0, -2.277], [-3.188, 0.0, -2.277], [-4.783, 2.761, -2.277], [0.0, 0.0, -2.277], [-1.594, 2.761, -2.277], [-3.188, 5.522, -2.277], [-4.783, -2.761, -0.32], [-6.377, 0.0, -0.32], [-3.188, 0.0, -0.32], [-4.783, 2.761, -0.32], [0.0, 0.0, -0.32], [-1.594, 2.761, -0.32], [-3.188, 5.522, -0.32], [-6.377, -3.682, 0.32], [-1.594, 4.602, 0.32], [-4.783, -0.92, 0.32], [-6.377, 1.841, 0.32], [-1.594, -0.92, 0.32], [-3.188, 1.841, 0.32], [-4.783, 4.602, 0.32], [-6.377, -3.682, 2.277], [-1.594, 4.602, 2.277], [-4.783, -0.92, 2.277], [-6.377, 1.841, 2.277], [-1.594, -0.92, 2.277], [-3.188, 1.841, 2.277], [-4.783, 4.602, 2.277], [-4.783, -2.761, 2.917], [-6.377, 0.0, 2.917], [-3.188, 0.0, 2.917], [-4.783, 2.761, 2.917], [0.0, 0.0, 2.917], [-1.594, 2.761, 2.917], [-3.188, 5.522, 2.917], [-4.784, -2.762, 4.874], [-6.379, -0.0, 4.874], [-3.19, -0.001, 4.874], [-4.784, 2.76, 4.873], [-0.002, 0.0, 4.873], [-1.594, 2.759, 4.874], [-3.19, 5.522, 4.873], [-6.377, -3.682, 5.51], [-1.596, 4.601, 5.504], [-4.784, -0.921, 5.504], [-6.379, 1.841, 5.505], [-1.594, -0.92, 5.505], [-3.189, 1.841, 5.505], [-4.784, 4.601, 5.505], [-4.783, -0.924, 7.462], [-1.597, 4.6, 7.462], [-4.786, 4.602, 7.463], [-6.381, 1.839, 7.464], [-3.19, 1.841, 7.464], [-1.596, -0.922, 7.464], [-6.38, -3.683, 7.472], [-6.378, -0.002, 8.084], [-3.19, 0.001, 8.086], [-3.191, 5.521, 8.087], [-4.787, 2.761, 8.085], [-1.598, 2.763, 8.097], [-4.783, -2.762, 8.096], [-0.003, -0.003, 8.097], [-6.377, -0.007, 10.042], [-4.794, 2.759, 10.044], [-3.191, 0.004, 10.046], [-3.193, 5.52, 10.05], [-1.6, 2.763, 10.065], [-4.782, -2.765, 10.064], [-0.009, -0.007, 10.065], [-6.38, -3.685, 10.72], [-3.206, 1.846, 10.725], [-1.595, 4.612, 10.723], [-4.778, -0.916, 10.727], [-1.612, -0.927, 10.726], [-6.38, 1.825, 10.729], [-4.779, 4.592, 10.727], [-3.259, 5.546, 12.923], [-4.049, 3.243, 12.976], [-7.244, 0.485, 12.977], [-3.259, -0.899, 12.977], [-4.851, 0.943, 12.98], [-4.056, -3.211, 13.06], [-5.642, -1.366, 13.068], [-1.652, 3.71, 13.076], [-6.455, 2.78, 13.071], [-0.877, -0.433, 13.083], [-2.457, 1.413, 13.088], [-6.445, -3.662, 13.173], [-2.985, -2.269, 15.141], [-3.004, 4.17, 15.146], [-2.195, 6.454, 15.149], [-6.184, 1.395, 15.152], [-3.801, 1.873, 15.155], [-4.578, -0.43, 15.152], [-6.976, -0.899, 15.176], [-5.389, 3.708, 15.172], [-2.195, 0.027, 15.182], [-5.376, -2.732, 15.216], [-6.182, -5.047, 15.22], [-1.405, 2.33, 15.222], [-7.509, 1.859, 17.294], [-6.711, -2.27, 17.314], [-1.135, 0.948, 17.314], [-1.928, -1.353, 17.282], [-4.323, 4.634, 17.278], [-1.932, 5.088, 17.283], [-2.735, 2.794, 17.293], [-3.525, 0.493, 17.285], [-4.314, -1.806, 17.292], [-5.117, -4.115, 17.311], [-5.123, 2.328, 17.283], [-5.912, 0.027, 17.285], [-0.868, -0.432, 19.404], [-1.664, 3.714, 19.408], [-2.464, 1.414, 19.405], [-3.259, -0.885, 19.402], [-4.056, -3.19, 19.402], [-3.26, 5.554, 19.394], [-4.059, 3.253, 19.397], [-4.855, 0.951, 19.405], [-5.647, -1.346, 19.413], [-6.447, -3.652, 19.415], [-6.449, 2.786, 19.408], [-7.242, 0.486, 19.407], [-2.2, 0.039, 21.516], [-2.995, 4.18, 21.505], [-3.793, 1.865, 21.509], [-4.588, -0.422, 21.54], [-5.393, -2.722, 21.513], [-2.998, -2.27, 21.505], [-5.382, 3.712, 21.507], [-6.185, 1.41, 21.538], [-6.975, -0.889, 21.541], [-1.394, 2.336, 21.52], [-6.185, -5.036, 21.518], [-2.188, 6.479, 21.506]]}, "structure_relaxed_in_r2scan": {"lattice_angstrom": [[-1.594, 8.284, 0.0], [-6.377, -5.523, 0.0], [-2.745, 0.023, 40.006]], "species": ["Cu", "Cu", "Cu", "Cu", "Cu", "Cu", "Cu", "Cu", "Cu", "Cu", "Cu", "Cu", "Cu", "Cu", "Cu", "Cu", "Cu", "Cu", "Cu", "Cu", "Cu", "Ga", "Ga", "Ga", "Ga", "Ga", "Ga", "Ga", "N", "N", "N", "N", "N", "N", "N", "Ga", "Ga", "Ga", "Ga", "Ga", "Ga", "Ga", "N", "N", "N", "N", "N", "N", "N", "Ga", "Ga", "Ga", "Ga", "Ga", "Ga", "Ga", "N", "N", "N", "N", "N", "N", "N", "Ga", "Ga", "Ga", "Ga", "Ga", "Ga", "Ga", "N", "N", "N", "N", "N", "N", "N", "Ga", "Ga", "Ga", "Ga", "Ga", "Ga", "Ga", "N", "N", "N", "N", "N", "N", "N", "Ga", "Ga", "Ga", "Ga", "Ga", "Ga", "Ga", "N", "N", "N", "N", "N", "N", "N", "Ga", "Ga", "Ga", "Ga", "Ga", "Ga", "Ga", "N", "N", "N", "N", "N", "N", "N", "Ga", "Ga", "Ga", "Ga", "Ga", "Ga", "Ga", "N", "N", "N", "N", "N", "N", "N", "Ga", "Ga", "Ga", "Ga", "Ga", "Ga", "Ga", "N", "N", "N", "N", "N", "N", "N", "Ga", "Ga", "Ga", "Ga", "Ga", "Ga", "Ga", "Cu", "Cu", "Cu", "Cu", "Cu", "Cu", "Cu", "Cu", "Cu", "Cu", "Cu", "Cu", "Cu", "Cu", "Cu", "Cu", "Cu", "Cu", "Cu", "Cu", "Cu", "Cu", "Cu", "Cu", "Cu", "Cu", "Cu", "Cu", "Cu", "Cu", "Cu", "Cu", "Cu", "Cu", "Cu", "Cu", "Cu", "Cu", "Cu", "Cu", "Cu", "Cu", "Cu", "Cu", "Cu", "Cu", "Cu", "Cu", "Cu", "Cu", "Cu", "Cu", "Cu", "Cu", "Cu", "Cu", "Cu", "Cu", "Cu", "Cu"], "cartesian_positions_angstrom": [[-6.359, -2.776, -16.42], [-7.136, 1.357, -16.423], [-3.951, 4.143, -16.424], [-3.17, 6.415, -16.377], [-5.56, -0.463, -16.369], [-2.342, 2.291, -16.369], [-6.35, 3.672, -16.349], [-1.562, 4.59, -16.344], [-3.163, -0.01, -16.311], [-4.74, 1.862, -16.283], [-3.987, -2.316, -16.276], [-0.749, 0.416, -16.262], [-6.574, -1.484, -14.282], [-2.784, 3.685, -14.285], [-1.826, 6.118, -14.282], [-4.644, 0.415, -14.262], [-2.818, -1.448, -14.257], [-6.35, 2.227, -14.242], [-5.15, 4.431, -14.241], [-6.051, -3.903, -14.235], [-2.115, 1.052, -14.259], [-0.265, -0.149, -12.713], [-4.491, 2.591, -12.729], [-4.792, -2.437, -12.717], [-6.408, 0.196, -12.626], [-1.424, 2.678, -12.623], [-3.355, 5.393, -12.625], [-3.202, 0.013, -12.444], [-1.623, 8.263, -10.733], [-4.752, 2.75, -10.741], [-4.792, -2.726, -10.734], [-3.212, 5.499, -10.694], [-6.392, 0.03, -10.694], [-1.568, 2.756, -10.689], [-3.191, 0.001, -10.558], [-6.357, -3.699, -10.08], [-6.373, 1.872, -10.083], [-4.815, 4.59, -10.083], [-1.598, 4.602, -10.066], [-1.584, -0.948, -10.014], [-3.176, 1.868, -10.011], [-4.816, -0.918, -10.013], [-6.372, -3.688, -8.121], [-4.795, 4.601, -8.123], [-6.375, 1.852, -8.123], [-1.596, 4.604, -8.115], [-1.591, -0.93, -8.081], [-3.184, 1.852, -8.079], [-4.797, -0.918, -8.08], [-3.19, 0.001, -7.453], [-1.581, 2.765, -7.458], [-3.196, 5.509, -7.458], [-6.388, 0.013, -7.458], [-4.788, 2.768, -7.455], [-7.966, 2.762, -7.456], [-4.787, -2.765, -7.456], [-4.783, -2.762, -5.511], [-6.381, 0.005, -5.512], [-3.189, 0.0, -5.509], [-4.785, 2.763, -5.51], [0.0, 0.001, -5.511], [-1.589, 2.763, -5.512], [-3.191, 5.517, -5.513], [-6.376, -3.682, -4.862], [-1.595, 4.603, -4.863], [-4.785, -0.919, -4.866], [-6.378, 1.843, -4.862], [-1.595, -0.922, -4.866], [-3.187, 1.843, -4.866], [-4.785, 4.602, -4.862], [-6.377, -3.682, -2.917], [-1.594, 4.602, -2.917], [-4.783, -0.92, -2.917], [-6.377, 1.841, -2.917], [-1.594, -0.92, -2.917], [-3.188, 1.841, -2.917], [-4.783, 4.602, -2.917], [-4.783, -2.761, -2.277], [-6.377, 0.0, -2.277], [-3.188, 0.0, -2.277], [-4.783, 2.761, -2.277], [0.0, 0.0, -2.277], [-1.594, 2.761, -2.277], [-3.188, 5.522, -2.277], [-4.783, -2.761, -0.32], [-6.377, 0.0, -0.32], [-3.188, 0.0, -0.32], [-4.783, 2.761, -0.32], [0.0, 0.0, -0.32], [-1.594, 2.761, -0.32], [-3.188, 5.522, -0.32], [-6.377, -3.682, 0.32], [-1.594, 4.602, 0.32], [-4.783, -0.92, 0.32], [-6.377, 1.841, 0.32], [-1.594, -0.92, 0.32], [-3.188, 1.841, 0.32], [-4.783, 4.602, 0.32], [-6.377, -3.682, 2.277], [-1.594, 4.602, 2.277], [-4.783, -0.92, 2.277], [-6.377, 1.841, 2.277], [-1.594, -0.92, 2.277], [-3.188, 1.841, 2.277], [-4.783, 4.602, 2.277], [-4.783, -2.761, 2.917], [-6.377, 0.0, 2.917], [-3.188, 0.0, 2.917], [-4.783, 2.761, 2.917], [0.0, 0.0, 2.917], [-1.594, 2.761, 2.917], [-3.188, 5.522, 2.917], [-4.782, -2.763, 4.866], [-6.374, -0.001, 4.866], [-3.186, -0.001, 4.866], [-4.78, 2.76, 4.866], [0.002, 0.0, 4.866], [-1.591, 2.759, 4.866], [-3.186, 5.521, 4.866], [-6.375, -3.683, 5.51], [-1.591, 4.599, 5.503], [-4.78, -0.922, 5.504], [-6.375, 1.84, 5.504], [-1.591, -0.92, 5.503], [-3.185, 1.84, 5.505], [-4.782, 4.601, 5.502], [-4.777, -0.924, 7.455], [-1.588, 4.598, 7.454], [-4.779, 4.6, 7.452], [-6.373, 1.839, 7.455], [-3.181, 1.84, 7.457], [-1.589, -0.921, 7.453], [-6.372, -3.684, 7.464], [-6.371, -0.003, 8.09], [-3.183, -0.002, 8.093], [-3.183, 5.52, 8.082], [-4.777, 2.759, 8.089], [-1.589, 2.76, 8.104], [-4.775, -2.764, 8.1], [0.005, -0.005, 8.101], [-6.362, -0.008, 10.041], [-4.777, 2.755, 10.041], [-3.18, -0.0, 10.047], [-3.178, 5.517, 10.031], [-1.585, 2.76, 10.066], [-4.768, -2.766, 10.059], [0.007, -0.013, 10.06], [-6.362, -3.693, 10.736], [-3.191, 1.842, 10.742], [-1.582, 4.613, 10.736], [-4.766, -0.92, 10.748], [-1.598, -0.935, 10.736], [-6.365, 1.822, 10.746], [-4.761, 4.591, 10.73], [-3.284, 5.563, 12.901], [-4.078, 3.265, 12.98], [-7.268, 0.498, 12.986], [-3.281, -0.878, 12.997], [-4.876, 0.964, 12.967], [-4.082, -3.194, 13.052], [-5.662, -1.346, 13.091], [-1.682, 3.73, 13.09], [-6.485, 2.795, 13.08], [-0.906, -0.419, 13.097], [-2.487, 1.437, 13.122], [-6.47, -3.647, 13.192], [-2.988, -2.264, 15.148], [-3.011, 4.176, 15.169], [-2.198, 6.459, 15.166], [-6.189, 1.399, 15.158], [-3.811, 1.88, 15.169], [-4.578, -0.421, 15.159], [-6.98, -0.896, 15.19], [-5.396, 3.716, 15.178], [-2.201, 0.034, 15.201], [-5.377, -2.725, 15.223], [-6.189, -5.044, 15.236], [-1.413, 2.338, 15.241], [-7.511, 1.856, 17.305], [-6.712, -2.271, 17.319], [-1.137, 0.948, 17.322], [-1.931, -1.355, 17.291], [-4.327, 4.636, 17.293], [-1.933, 5.086, 17.296], [-2.738, 2.796, 17.308], [-3.527, 0.497, 17.292], [-4.317, -1.805, 17.296], [-5.12, -4.117, 17.315], [-5.125, 2.33, 17.288], [-5.914, 0.028, 17.282], [-0.86, -0.439, 19.408], [-1.658, 3.704, 19.416], [-2.458, 1.408, 19.411], [-3.252, -0.888, 19.412], [-4.052, -3.193, 19.411], [-3.255, 5.546, 19.411], [-4.057, 3.247, 19.415], [-4.852, 0.943, 19.411], [-5.642, -1.352, 19.416], [-6.44, -3.659, 19.413], [-6.445, 2.779, 19.417], [-7.236, 0.477, 19.419], [-2.195, 0.023, 21.532], [-2.99, 4.165, 21.518], [-3.788, 1.845, 21.517], [-4.586, -0.438, 21.555], [-5.397, -2.734, 21.526], [-2.997, -2.284, 21.52], [-5.379, 3.702, 21.524], [-6.182, 1.398, 21.554], [-6.976, -0.904, 21.55], [-1.392, 2.317, 21.527], [-6.182, -5.046, 21.533], [-2.184, 6.468, 21.516]]}}, {"contact_face": "(110)", "contact_strains_percent": [1.4, -4.0], "area_angstrom2": 70.4, "formula": "Cu79Ga80N72", "electron_barrier_eV": 1.31, "hole_barrier_eV": 1.84, "interface_energy_J_per_m2": 2.04, "rough_electron_barrier_at_the_opposite_face_eV": 1.0, "k_mesh": [4, 4, 1], "largest_force_eV_per_angstrom": 0.069, "relaxation_settled": true, "thickest_mixed_layer_angstrom": 0.0, "contact_atoms": 79, "contact_atoms_over_3.6_angstrom_from_the_semiconductors": 52, "structure_from_the_learned_potential": {"lattice_angstrom": [[-1.594, 8.284, 0.0], [-7.971, -2.761, 0.0], [-2.332, 0.412, 38.541]], "species": ["Cu", "Cu", "Cu", "Cu", "Cu", "Cu", "Cu", "Cu", "Cu", "Cu", "Cu", "Cu", "Cu", "Cu", "Cu", "Cu", "Cu", "Cu", "Cu", "Cu", "Cu", "Cu", "Cu", "Ga", "Ga", "Ga", "Ga", "Ga", "Ga", "Ga", "Ga", "N", "N", "N", "N", "N", "N", "N", "N", "Ga", "Ga", "Ga", "Ga", "Ga", "Ga", "Ga", "Ga", "N", "N", "N", "N", "N", "N", "N", "N", "Ga", "Ga", "Ga", "Ga", "Ga", "Ga", "Ga", "Ga", "N", "N", "N", "N", "N", "N", "N", "N", "Ga", "Ga", "Ga", "Ga", "Ga", "Ga", "Ga", "Ga", "N", "N", "N", "N", "N", "N", "N", "N", "Ga", "Ga", "Ga", "Ga", "Ga", "Ga", "Ga", "Ga", "N", "N", "N", "N", "N", "N", "N", "N", "Ga", "Ga", "Ga", "Ga", "Ga", "Ga", "Ga", "Ga", "N", "N", "N", "N", "N", "N", "N", "N", "Ga", "Ga", "Ga", "Ga", "Ga", "Ga", "Ga", "Ga", "N", "N", "N", "N", "N", "N", "N", "N", "Ga", "Ga", "Ga", "Ga", "Ga", "Ga", "Ga", "Ga", "N", "N", "N", "N", "N", "N", "N", "N", "Ga", "Ga", "Ga", "Ga", "Ga", "Ga", "Ga", "Ga", "N", "N", "N", "N", "N", "N", "N", "N", "Ga", "Ga", "Ga", "Ga", "Ga", "Ga", "Ga", "Ga", "Cu", "Cu", "Cu", "Cu", "Cu", "Cu", "Cu", "Cu", "Cu", "Cu", "Cu", "Cu", "Cu", "Cu", "Cu", "Cu", "Cu", "Cu", "Cu", "Cu", "Cu", "Cu", "Cu", "Cu", "Cu", "Cu", "Cu", "Cu", "Cu", "Cu", "Cu", "Cu", "Cu", "Cu", "Cu", "Cu", "Cu", "Cu", "Cu", "Cu", "Cu", "Cu", "Cu", "Cu", "Cu", "Cu", "Cu", "Cu", "Cu", "Cu", "Cu", "Cu", "Cu", "Cu", "Cu", "Cu"], "cartesian_positions_angstrom": [[-2.927, 4.487, -16.784], [-0.253, 1.036, -16.776], [-2.386, 6.903, -16.754], [-7.565, 0.756, -16.761], [-3.58, 2.0, -16.762], [-4.236, -0.381, -16.702], [-6.915, 3.134, -16.704], [-6.371, 5.519, -16.582], [-1.592, 2.771, -15.631], [-2.225, 0.212, -15.511], [-8.93, 2.545, -15.513], [-4.803, 3.697, -15.496], [-6.343, -0.939, -15.484], [-8.428, 4.954, -15.438], [-4.315, 6.087, -15.438], [-5.568, 1.378, -15.264], [-6.792, 3.471, -14.216], [-4.348, -0.718, -14.208], [-0.421, 1.239, -14.176], [-2.781, 4.299, -14.165], [-7.758, 0.944, -14.142], [-3.379, 1.837, -14.142], [-2.383, 6.899, -14.107], [-6.315, -0.39, -12.756], [-4.828, 3.145, -12.745], [-6.389, 5.499, -12.686], [-8.4, 2.796, -12.657], [-2.752, 0.008, -12.652], [-1.574, 2.786, -12.656], [-9.193, 5.406, -12.478], [-3.597, 5.675, -12.478], [-6.348, -0.033, -10.799], [-4.799, 2.793, -10.785], [-8.031, 2.756, -10.72], [-3.118, 0.015, -10.714], [-1.586, 2.769, -10.713], [-6.375, 5.51, -10.667], [-9.523, 5.51, -10.586], [-3.231, 5.542, -10.585], [-6.389, 1.825, -10.173], [-3.206, 1.859, -10.099], [-4.745, -0.918, -10.092], [-7.947, -0.908, -10.053], [-1.624, 4.6, -10.024], [-4.815, 4.592, -9.991], [-7.933, 4.576, -9.984], [-3.163, 7.381, -9.969], [-6.377, 1.836, -8.188], [-3.196, 1.849, -8.142], [-4.772, -0.912, -8.134], [-7.966, -0.911, -8.113], [-1.597, 4.599, -8.091], [-4.786, 4.595, -8.066], [-7.957, 4.592, -8.06], [-3.183, 7.372, -8.049], [-6.367, 0.011, -7.481], [-4.794, 2.747, -7.467], [-1.599, 2.756, -7.46], [-7.957, 2.742, -7.457], [-3.194, 0.015, -7.455], [-6.371, 5.538, -7.439], [-7.957, -2.751, -7.438], [-3.188, 5.52, -7.433], [-6.374, 0.004, -5.531], [-7.965, 2.754, -5.514], [-3.191, 0.005, -5.513], [-4.786, 2.755, -5.522], [-6.375, 5.529, -5.502], [0.005, 0.004, -5.501], [-1.596, 2.757, -5.517], [-3.186, 5.521, -5.497], [-7.967, -0.916, -4.866], [-1.59, 4.599, -4.863], [-4.783, -0.914, -4.863], [-6.374, 1.837, -4.862], [-7.967, 4.6, -4.864], [-3.188, 7.367, -4.863], [-3.19, 1.843, -4.863], [-4.782, 4.599, -4.864], [-7.971, -0.92, -2.917], [-1.594, 4.602, -2.917], [-4.783, -0.92, -2.917], [-6.377, 1.841, -2.917], [-7.971, 4.602, -2.917], [-3.188, 7.363, -2.917], [-3.188, 1.841, -2.917], [-4.783, 4.602, -2.917], [-6.377, 0.0, -2.277], [-7.971, 2.761, -2.277], [-3.188, 0.0, -2.277], [-4.783, 2.761, -2.277], [-6.377, 5.522, -2.277], [0.0, 0.0, -2.277], [-1.594, 2.761, -2.277], [-3.188, 5.522, -2.277], [-6.377, 0.0, -0.32], [-7.971, 2.761, -0.32], [-3.188, 0.0, -0.32], [-4.783, 2.761, -0.32], [-6.377, 5.522, -0.32], [0.0, 0.0, -0.32], [-1.594, 2.761, -0.32], [-3.188, 5.522, -0.32], [-7.971, -0.92, 0.32], [-1.594, 4.602, 0.32], [-4.783, -0.92, 0.32], [-6.377, 1.841, 0.32], [-7.971, 4.602, 0.32], [-3.188, 7.363, 0.32], [-3.188, 1.841, 0.32], [-4.783, 4.602, 0.32], [-7.971, -0.92, 2.277], [-1.594, 4.602, 2.277], [-4.783, -0.92, 2.277], [-6.377, 1.841, 2.277], [-7.971, 4.602, 2.277], [-3.188, 7.363, 2.277], [-3.188, 1.841, 2.277], [-4.783, 4.602, 2.277], [-6.377, 0.0, 2.917], [-7.971, 2.761, 2.917], [-3.188, 0.0, 2.917], [-4.783, 2.761, 2.917], [-6.377, 5.522, 2.917], [0.0, 0.0, 2.917], [-1.594, 2.761, 2.917], [-3.188, 5.522, 2.917], [-6.38, -0.001, 4.877], [-7.973, 2.76, 4.875], [-3.19, 0.001, 4.877], [-4.785, 2.76, 4.874], [-6.376, 5.522, 4.876], [0.0, -0.001, 4.878], [-1.598, 2.76, 4.875], [-3.188, 5.521, 4.875], [-7.975, -0.919, 5.505], [-1.594, 4.6, 5.502], [-4.784, -0.92, 5.502], [-6.378, 1.842, 5.503], [-7.968, 4.6, 5.502], [-3.189, 7.362, 5.501], [-3.192, 1.843, 5.506], [-4.782, 4.6, 5.502], [-4.785, -0.918, 7.466], [-3.201, 1.845, 7.47], [-6.383, 1.844, 7.465], [-7.983, -0.919, 7.472], [-4.779, 4.598, 7.465], [-1.595, 4.596, 7.466], [-7.962, 4.598, 7.469], [-3.188, 7.356, 7.467], [-9.56, 5.518, 8.071], [-3.187, 0.006, 8.081], [-6.384, 0.007, 8.084], [-6.364, 5.525, 8.085], [-3.186, 5.512, 8.086], [-7.977, 2.754, 8.094], [-1.612, 2.762, 8.103], [-4.796, 2.764, 8.103], [-9.549, 5.512, 10.042], [-6.392, 0.009, 10.047], [-3.17, 0.006, 10.047], [-6.348, 5.537, 10.057], [-1.63, 2.75, 10.08], [-7.993, 2.755, 10.07], [-4.82, 2.762, 10.078], [-3.182, 5.496, 10.064], [-7.975, -0.932, 10.672], [-3.186, 7.347, 10.685], [-7.959, 4.618, 10.686], [-4.779, -0.88, 10.694], [-3.211, 1.823, 10.768], [-6.391, 1.834, 10.77], [-4.791, 4.598, 10.77], [-1.598, 4.572, 10.787], [-3.311, 5.625, 12.716], [-3.927, 3.169, 12.808], [-4.532, 0.717, 12.802], [-7.911, 1.783, 12.83], [-1.125, -0.221, 12.927], [-5.13, -1.7, 12.931], [-7.277, 4.183, 12.951], [-0.551, 2.162, 12.967], [-1.961, 3.908, 14.027], [-5.248, 4.875, 14.036], [-3.112, -0.978, 14.053], [-1.344, 6.289, 14.046], [-5.898, 2.439, 14.046], [-2.582, 1.471, 14.058], [-6.502, 0.053, 14.072], [-7.105, -2.355, 14.121], [-3.317, 5.605, 15.367], [-7.915, 1.792, 15.363], [-4.518, 0.736, 15.385], [-3.924, 3.169, 15.379], [-5.092, -1.678, 15.414], [-7.287, 4.199, 15.403], [-1.147, -0.262, 15.417], [-0.558, 2.145, 15.413], [-1.932, 3.868, 16.644], [-5.301, 4.896, 16.656], [-5.917, 2.474, 16.647], [-1.324, 6.284, 16.65], [-3.121, -0.972, 16.68], [-7.107, -2.35, 16.682], [-2.539, 1.445, 16.668], [-6.519, 0.061, 16.655], [-3.309, 5.588, 17.938], [-5.12, -1.656, 17.972], [-7.303, 4.213, 17.95], [-1.125, -0.285, 17.974], [-4.533, 0.754, 17.946], [-0.539, 2.13, 17.956], [-3.923, 3.17, 17.928], [-7.909, 1.791, 17.933], [-3.123, -0.971, 19.25], [-6.536, 0.066, 19.24], [-7.109, -2.351, 19.266], [-2.53, 1.434, 19.227], [-5.93, 2.486, 19.218], [-1.914, 3.856, 19.217], [-5.311, 4.909, 19.221], [-1.306, 6.277, 19.236], [-4.552, 0.743, 20.484], [-7.906, 1.791, 20.532], [-0.551, 2.125, 20.528], [-3.921, 3.172, 20.44], [-7.292, 4.218, 20.522], [-3.289, 5.6, 20.481], [-5.141, -1.658, 20.544], [-1.106, -0.282, 20.546]]}, "structure_relaxed_in_r2scan": {"lattice_angstrom": [[-1.594, 8.284, 0.0], [-7.971, -2.761, 0.0], [-2.347, 0.433, 38.575]], "species": ["Cu", "Cu", "Cu", "Cu", "Cu", "Cu", "Cu", "Cu", "Cu", "Cu", "Cu", "Cu", "Cu", "Cu", "Cu", "Cu", "Cu", "Cu", "Cu", "Cu", "Cu", "Cu", "Cu", "Ga", "Ga", "Ga", "Ga", "Ga", "Ga", "Ga", "Ga", "N", "N", "N", "N", "N", "N", "N", "N", "Ga", "Ga", "Ga", "Ga", "Ga", "Ga", "Ga", "Ga", "N", "N", "N", "N", "N", "N", "N", "N", "Ga", "Ga", "Ga", "Ga", "Ga", "Ga", "Ga", "Ga", "N", "N", "N", "N", "N", "N", "N", "N", "Ga", "Ga", "Ga", "Ga", "Ga", "Ga", "Ga", "Ga", "N", "N", "N", "N", "N", "N", "N", "N", "Ga", "Ga", "Ga", "Ga", "Ga", "Ga", "Ga", "Ga", "N", "N", "N", "N", "N", "N", "N", "N", "Ga", "Ga", "Ga", "Ga", "Ga", "Ga", "Ga", "Ga", "N", "N", "N", "N", "N", "N", "N", "N", "Ga", "Ga", "Ga", "Ga", "Ga", "Ga", "Ga", "Ga", "N", "N", "N", "N", "N", "N", "N", "N", "Ga", "Ga", "Ga", "Ga", "Ga", "Ga", "Ga", "Ga", "N", "N", "N", "N", "N", "N", "N", "N", "Ga", "Ga", "Ga", "Ga", "Ga", "Ga", "Ga", "Ga", "N", "N", "N", "N", "N", "N", "N", "N", "Ga", "Ga", "Ga", "Ga", "Ga", "Ga", "Ga", "Ga", "Cu", "Cu", "Cu", "Cu", "Cu", "Cu", "Cu", "Cu", "Cu", "Cu", "Cu", "Cu", "Cu", "Cu", "Cu", "Cu", "Cu", "Cu", "Cu", "Cu", "Cu", "Cu", "Cu", "Cu", "Cu", "Cu", "Cu", "Cu", "Cu", "Cu", "Cu", "Cu", "Cu", "Cu", "Cu", "Cu", "Cu", "Cu", "Cu", "Cu", "Cu", "Cu", "Cu", "Cu", "Cu", "Cu", "Cu", "Cu", "Cu", "Cu", "Cu", "Cu", "Cu", "Cu", "Cu", "Cu"], "cartesian_positions_angstrom": [[-2.91, 4.481, -16.773], [-0.254, 1.034, -16.755], [-2.378, 6.902, -16.733], [-7.562, 0.756, -16.754], [-3.566, 1.988, -16.759], [-4.236, -0.394, -16.682], [-6.89, 3.135, -16.687], [-6.366, 5.513, -16.524], [-1.586, 2.771, -15.626], [-2.227, 0.206, -15.506], [-8.913, 2.558, -15.515], [-4.772, 3.672, -15.474], [-6.35, -0.922, -15.466], [-8.436, 4.971, -15.409], [-4.289, 6.065, -15.431], [-5.556, 1.369, -15.26], [-6.781, 3.46, -14.209], [-4.338, -0.757, -14.195], [-0.441, 1.25, -14.152], [-2.73, 4.306, -14.144], [-7.749, 0.949, -14.139], [-3.377, 1.837, -14.135], [-2.392, 6.905, -14.103], [-6.326, -0.428, -12.773], [-4.804, 3.188, -12.756], [-6.397, 5.487, -12.672], [-8.436, 2.8, -12.671], [-2.739, 0.015, -12.652], [-1.577, 2.782, -12.639], [-9.169, 5.382, -12.489], [-3.639, 5.693, -12.496], [-6.353, -0.038, -10.797], [-4.803, 2.797, -10.781], [-8.04, 2.757, -10.715], [-3.127, 0.016, -10.7], [-1.592, 2.767, -10.695], [-6.382, 5.51, -10.645], [-9.53, 5.506, -10.585], [-3.24, 5.545, -10.589], [-6.398, 1.826, -10.197], [-3.216, 1.858, -10.105], [-4.752, -0.917, -10.096], [-7.949, -0.913, -10.061], [-1.634, 4.603, -10.033], [-4.818, 4.592, -9.991], [-7.944, 4.576, -9.985], [-3.17, 7.379, -9.976], [-6.38, 1.836, -8.184], [-3.199, 1.85, -8.132], [-4.775, -0.914, -8.123], [-7.968, -0.913, -8.105], [-1.602, 4.601, -8.085], [-4.788, 4.595, -8.056], [-7.962, 4.591, -8.05], [-3.186, 7.371, -8.042], [-6.37, 0.012, -7.488], [-4.799, 2.745, -7.474], [-1.602, 2.757, -7.469], [-7.96, 2.74, -7.466], [-3.196, 0.015, -7.462], [-6.375, 5.536, -7.446], [-7.961, -2.752, -7.444], [-3.19, 5.521, -7.438], [-6.376, 0.004, -5.525], [-7.966, 2.754, -5.51], [-3.192, 0.005, -5.508], [-4.788, 2.755, -5.516], [-6.376, 5.53, -5.497], [0.004, 0.004, -5.496], [-1.597, 2.758, -5.513], [-3.187, 5.522, -5.492], [-7.969, -0.916, -4.872], [-1.592, 4.598, -4.869], [-4.785, -0.914, -4.869], [-6.376, 1.837, -4.868], [-7.968, 4.599, -4.871], [-3.19, 7.367, -4.87], [-3.192, 1.842, -4.87], [-4.784, 4.599, -4.87], [-7.971, -0.92, -2.917], [-1.594, 4.602, -2.917], [-4.783, -0.92, -2.917], [-6.377, 1.841, -2.917], [-7.971, 4.602, -2.917], [-3.188, 7.363, -2.917], [-3.188, 1.841, -2.917], [-4.783, 4.602, -2.917], [-6.377, 0.0, -2.277], [-7.971, 2.761, -2.277], [-3.188, 0.0, -2.277], [-4.783, 2.761, -2.277], [-6.377, 5.522, -2.277], [0.0, 0.0, -2.277], [-1.594, 2.761, -2.277], [-3.188, 5.522, -2.277], [-6.377, 0.0, -0.32], [-7.971, 2.761, -0.32], [-3.188, 0.0, -0.32], [-4.783, 2.761, -0.32], [-6.377, 5.522, -0.32], [0.0, 0.0, -0.32], [-1.594, 2.761, -0.32], [-3.188, 5.522, -0.32], [-7.971, -0.92, 0.32], [-1.594, 4.602, 0.32], [-4.783, -0.92, 0.32], [-6.377, 1.841, 0.32], [-7.971, 4.602, 0.32], [-3.188, 7.363, 0.32], [-3.188, 1.841, 0.32], [-4.783, 4.602, 0.32], [-7.971, -0.92, 2.277], [-1.594, 4.602, 2.277], [-4.783, -0.92, 2.277], [-6.377, 1.841, 2.277], [-7.971, 4.602, 2.277], [-3.188, 7.363, 2.277], [-3.188, 1.841, 2.277], [-4.783, 4.602, 2.277], [-6.377, 0.0, 2.917], [-7.971, 2.761, 2.917], [-3.188, 0.0, 2.917], [-4.783, 2.761, 2.917], [-6.377, 5.522, 2.917], [0.0, 0.0, 2.917], [-1.594, 2.761, 2.917], [-3.188, 5.522, 2.917], [-6.378, -0.003, 4.867], [-7.972, 2.759, 4.866], [-3.187, -0.002, 4.868], [-4.784, 2.76, 4.865], [-6.374, 5.521, 4.867], [0.002, -0.002, 4.869], [-1.596, 2.758, 4.866], [-3.187, 5.519, 4.866], [-7.974, -0.922, 5.51], [-1.594, 4.597, 5.507], [-4.782, -0.922, 5.508], [-6.377, 1.839, 5.505], [-7.966, 4.599, 5.508], [-3.187, 7.359, 5.507], [-3.191, 1.84, 5.509], [-4.781, 4.599, 5.507], [-4.781, -0.922, 7.457], [-3.198, 1.84, 7.457], [-6.379, 1.836, 7.452], [-7.979, -0.924, 7.461], [-4.775, 4.595, 7.457], [-1.592, 4.591, 7.456], [-7.957, 4.596, 7.46], [-3.184, 7.353, 7.457], [-9.556, 5.513, 8.087], [-3.183, 0.0, 8.093], [-6.38, -0.001, 8.095], [-6.36, 5.522, 8.103], [-3.181, 5.509, 8.098], [-7.972, 2.749, 8.097], [-1.608, 2.754, 8.112], [-4.793, 2.757, 8.108], [-9.54, 5.508, 10.036], [-6.388, 0.0, 10.039], [-3.163, -0.0, 10.038], [-6.336, 5.535, 10.058], [-1.629, 2.744, 10.067], [-7.984, 2.754, 10.048], [-4.821, 2.753, 10.062], [-3.17, 5.495, 10.057], [-7.974, -0.937, 10.695], [-3.178, 7.345, 10.708], [-7.949, 4.613, 10.705], [-4.772, -0.877, 10.721], [-3.216, 1.821, 10.776], [-6.398, 1.827, 10.776], [-4.774, 4.589, 10.777], [-1.584, 4.57, 10.785], [-3.309, 5.624, 12.76], [-3.928, 3.172, 12.82], [-4.529, 0.723, 12.807], [-7.922, 1.792, 12.834], [-1.114, -0.23, 12.951], [-5.13, -1.695, 12.954], [-7.292, 4.191, 12.968], [-0.558, 2.164, 12.982], [-1.961, 3.91, 14.057], [-5.257, 4.876, 14.062], [-3.114, -0.975, 14.096], [-1.347, 6.29, 14.091], [-5.909, 2.448, 14.063], [-2.581, 1.472, 14.092], [-6.506, 0.065, 14.098], [-7.107, -2.345, 14.16], [-3.329, 5.608, 15.405], [-7.916, 1.793, 15.392], [-4.521, 0.74, 15.41], [-3.93, 3.172, 15.399], [-5.095, -1.668, 15.44], [-7.293, 4.208, 15.426], [-1.151, -0.261, 15.445], [-0.554, 2.146, 15.436], [-1.939, 3.871, 16.66], [-5.31, 4.901, 16.679], [-5.918, 2.479, 16.661], [-1.327, 6.289, 16.674], [-3.125, -0.962, 16.714], [-7.111, -2.346, 16.712], [-2.541, 1.451, 16.692], [-6.52, 0.062, 16.68], [-3.308, 5.59, 17.963], [-5.127, -1.647, 18.003], [-7.305, 4.218, 17.976], [-1.124, -0.282, 18.008], [-4.542, 0.766, 17.973], [-0.545, 2.138, 17.982], [-3.929, 3.178, 17.944], [-7.914, 1.797, 17.953], [-3.127, -0.963, 19.288], [-6.548, 0.079, 19.276], [-7.113, -2.342, 19.31], [-2.535, 1.441, 19.267], [-5.937, 2.502, 19.253], [-1.919, 3.859, 19.252], [-5.313, 4.918, 19.259], [-1.305, 6.281, 19.274], [-4.558, 0.752, 20.513], [-7.912, 1.801, 20.566], [-0.56, 2.13, 20.568], [-3.925, 3.182, 20.468], [-7.293, 4.236, 20.561], [-3.292, 5.614, 20.511], [-5.151, -1.64, 20.583], [-1.108, -0.277, 20.591]]}}, {"contact_face": "(111)", "contact_strains_percent": [-4.7, -4.7], "area_angstrom2": 35.2, "formula": "Cu47Ga40N36", "electron_barrier_eV": 1.38, "hole_barrier_eV": 1.77, "interface_energy_J_per_m2": 1.61, "rough_electron_barrier_at_the_opposite_face_eV": 0.53, "k_mesh": [6, 6, 1], "largest_force_eV_per_angstrom": 0.093, "relaxation_settled": true, "thickest_mixed_layer_angstrom": 0.0, "contact_atoms": 47, "contact_atoms_over_3.6_angstrom_from_the_semiconductors": 35, "structure_from_the_learned_potential": {"lattice_angstrom": [[6.377, 0.0, 0.0], [-3.188, 5.523, 0.0], [-0.746, 0.014, 40.045]], "species": ["Cu", "Cu", "Cu", "Cu", "Cu", "Cu", "Cu", "Cu", "Cu", "Cu", "Cu", "Cu", "Ga", "Ga", "Ga", "Ga", "N", "N", "N", "N", "Ga", "Ga", "Ga", "Ga", "N", "N", "N", "N", "Ga", "Ga", "Ga", "Ga", "N", "N", "N", "N", "Ga", "Ga", "Ga", "Ga", "N", "N", "N", "N", "Ga", "Ga", "Ga", "Ga", "N", "N", "N", "N", "Ga", "Ga", "Ga", "Ga", "N", "N", "N", "N", "Ga", "Ga", "Ga", "Ga", "N", "N", "N", "N", "Ga", "Ga", "Ga", "Ga", "N", "N", "N", "N", "Ga", "Ga", "Ga", "Ga", "N", "N", "N", "N", "Ga", "Ga", "Ga", "Ga", "Cu", "Cu", "Cu", "Cu", "Cu", "Cu", "Cu", "Cu", "Cu", "Cu", "Cu", "Cu", "Cu", "Cu", "Cu", "Cu", "Cu", "Cu", "Cu", "Cu", "Cu", "Cu", "Cu", "Cu", "Cu", "Cu", "Cu", "Cu", "Cu", "Cu", "Cu", "Cu", "Cu", "Cu", "Cu"], "cartesian_positions_angstrom": [[2.058, 5.147, -16.41], [3.414, 1.184, -16.409], [-0.696, 1.993, -16.407], [1.592, 2.772, -16.297], [3.867, 3.553, -16.28], [1.127, 0.414, -16.27], [-0.218, 4.357, -16.264], [4.781, 0.927, -14.313], [2.364, 4.056, -14.226], [2.317, 1.443, -14.225], [-1.6, 4.602, -14.212], [0.092, 2.795, -14.219], [0.174, 5.274, -12.717], [0.124, 0.275, -12.714], [4.486, 2.735, -12.712], [1.605, 2.761, -12.426], [0.033, 5.486, -10.748], [0.021, 0.045, -10.747], [4.74, 2.755, -10.745], [1.6, 2.763, -10.558], [-1.59, 4.604, -10.096], [1.633, 4.637, -10.032], [-0.041, 1.857, -10.032], [3.204, 1.794, -10.031], [-1.592, 4.603, -8.141], [-0.011, 1.847, -8.102], [1.608, 4.613, -8.102], [3.194, 1.827, -8.101], [1.597, 2.763, -7.464], [0.012, 0.006, -7.45], [4.777, 2.769, -7.45], [0.002, 5.514, -7.45], [0.005, 0.001, -5.512], [4.781, 2.765, -5.512], [-0.0, 5.519, -5.511], [1.596, 2.762, -5.519], [1.598, 4.602, -4.865], [3.188, 1.84, -4.865], [-1.593, 4.603, -4.859], [0.002, 1.844, -4.865], [1.594, 4.602, -2.917], [3.188, 1.841, -2.917], [-1.594, 4.602, -2.917], [0.0, 1.841, -2.917], [0.0, 0.0, -2.277], [4.783, 2.761, -2.277], [0.0, 5.522, -2.277], [1.594, 2.761, -2.277], [0.0, 0.0, -0.32], [4.783, 2.761, -0.32], [0.0, 5.522, -0.32], [1.594, 2.761, -0.32], [1.594, 4.602, 0.32], [3.188, 1.841, 0.32], [-1.594, 4.602, 0.32], [0.0, 1.841, 0.32], [1.594, 4.602, 2.277], [3.188, 1.841, 2.277], [-1.594, 4.602, 2.277], [0.0, 1.841, 2.277], [0.0, 0.0, 2.917], [4.783, 2.761, 2.917], [0.0, 5.522, 2.917], [1.594, 2.761, 2.917], [-0.001, -0.001, 4.874], [4.78, 2.759, 4.873], [-0.002, 5.522, 4.874], [1.592, 2.76, 4.873], [1.593, 4.602, 5.505], [3.186, 1.841, 5.506], [-1.596, 4.6, 5.505], [-0.001, 1.84, 5.506], [-1.597, 4.598, 7.463], [-0.003, 1.839, 7.465], [1.593, 4.602, 7.464], [3.183, 1.84, 7.466], [-0.003, 5.521, 8.085], [1.589, 2.763, 8.093], [4.779, 2.758, 8.093], [-0.0, -0.001, 8.091], [-0.005, 5.519, 10.048], [-3.185, 5.518, 10.052], [4.773, 2.752, 10.056], [1.583, 2.767, 10.057], [3.169, 1.834, 10.718], [-1.589, 4.592, 10.723], [1.592, 4.614, 10.724], [-0.007, 1.835, 10.738], [-0.065, 5.405, 12.936], [5.403, 0.674, 12.991], [-0.518, 3.04, 13.015], [1.305, 1.465, 13.013], [1.765, 3.84, 13.104], [-2.332, 4.61, 13.11], [3.571, 2.247, 13.129], [-0.066, 1.725, 15.155], [4.038, 0.925, 15.183], [1.766, 0.155, 15.181], [0.381, 4.095, 15.182], [2.671, 4.883, 15.21], [2.208, 2.517, 15.219], [-1.886, 3.301, 15.22], [0.394, 0.418, 17.315], [2.67, 1.203, 17.325], [0.841, 2.782, 17.321], [-0.976, 4.361, 17.327], [4.947, 1.988, 17.318], [3.122, 3.571, 17.339], [1.3, 5.146, 17.323], [1.302, 1.47, 19.448], [3.578, 2.259, 19.445], [1.753, 3.836, 19.453], [-0.067, 5.411, 19.446], [-0.522, 3.044, 19.45], [-2.343, 4.626, 19.45], [5.403, 0.679, 19.44], [2.21, 2.533, 21.578], [-1.89, 3.318, 21.576], [2.672, 4.888, 21.574], [4.033, 0.945, 21.541], [0.379, 4.095, 21.581], [1.752, 0.152, 21.577], [-0.057, 1.728, 21.578]]}, "structure_relaxed_in_r2scan": {"lattice_angstrom": [[6.377, 0.0, 0.0], [-3.188, 5.523, 0.0], [-0.726, 0.013, 40.057]], "species": ["Cu", "Cu", "Cu", "Cu", "Cu", "Cu", "Cu", "Cu", "Cu", "Cu", "Cu", "Cu", "Ga", "Ga", "Ga", "Ga", "N", "N", "N", "N", "Ga", "Ga", "Ga", "Ga", "N", "N", "N", "N", "Ga", "Ga", "Ga", "Ga", "N", "N", "N", "N", "Ga", "Ga", "Ga", "Ga", "N", "N", "N", "N", "Ga", "Ga", "Ga", "Ga", "N", "N", "N", "N", "Ga", "Ga", "Ga", "Ga", "N", "N", "N", "N", "Ga", "Ga", "Ga", "Ga", "N", "N", "N", "N", "Ga", "Ga", "Ga", "Ga", "N", "N", "N", "N", "Ga", "Ga", "Ga", "Ga", "N", "N", "N", "N", "Ga", "Ga", "Ga", "Ga", "Cu", "Cu", "Cu", "Cu", "Cu", "Cu", "Cu", "Cu", "Cu", "Cu", "Cu", "Cu", "Cu", "Cu", "Cu", "Cu", "Cu", "Cu", "Cu", "Cu", "Cu", "Cu", "Cu", "Cu", "Cu", "Cu", "Cu", "Cu", "Cu", "Cu", "Cu", "Cu", "Cu", "Cu", "Cu"], "cartesian_positions_angstrom": [[2.054, 5.118, -16.385], [3.41, 1.15, -16.399], [-0.706, 1.969, -16.399], [1.583, 2.748, -16.285], [3.861, 3.522, -16.239], [1.115, 0.395, -16.248], [-0.23, 4.334, -16.267], [4.816, 0.936, -14.307], [2.383, 4.081, -14.189], [2.374, 1.479, -14.212], [-1.594, 4.639, -14.192], [0.085, 2.849, -14.218], [0.192, 5.285, -12.719], [0.145, 0.314, -12.703], [4.448, 2.743, -12.73], [1.578, 2.74, -12.429], [0.026, 5.488, -10.738], [0.012, 0.049, -10.729], [4.726, 2.762, -10.744], [1.586, 2.764, -10.557], [-1.599, 4.607, -10.1], [1.625, 4.638, -10.034], [-0.057, 1.862, -10.033], [3.194, 1.798, -10.036], [-1.593, 4.602, -8.13], [-0.015, 1.848, -8.092], [1.607, 4.612, -8.092], [3.192, 1.826, -8.094], [1.594, 2.762, -7.468], [0.01, 0.005, -7.454], [4.773, 2.769, -7.452], [-0.0, 5.512, -7.453], [0.002, 0.003, -5.508], [4.777, 2.766, -5.507], [-0.003, 5.52, -5.508], [1.592, 2.763, -5.517], [1.594, 4.603, -4.866], [3.184, 1.841, -4.866], [-1.596, 4.604, -4.86], [-0.002, 1.845, -4.866], [1.594, 4.602, -2.917], [3.188, 1.841, -2.917], [-1.594, 4.602, -2.917], [0.0, 1.841, -2.917], [0.0, 0.0, -2.277], [4.783, 2.761, -2.277], [0.0, 5.522, -2.277], [1.594, 2.761, -2.277], [0.0, 0.0, -0.32], [4.783, 2.761, -0.32], [0.0, 5.522, -0.32], [1.594, 2.761, -0.32], [1.594, 4.602, 0.32], [3.188, 1.841, 0.32], [-1.594, 4.602, 0.32], [0.0, 1.841, 0.32], [1.594, 4.602, 2.277], [3.188, 1.841, 2.277], [-1.594, 4.602, 2.277], [0.0, 1.841, 2.277], [0.0, 0.0, 2.917], [4.783, 2.761, 2.917], [0.0, 5.522, 2.917], [1.594, 2.761, 2.917], [-0.002, -0.002, 4.868], [4.78, 2.758, 4.868], [-0.003, 5.52, 4.869], [1.591, 2.76, 4.868], [1.593, 4.6, 5.505], [3.185, 1.839, 5.505], [-1.598, 4.598, 5.505], [-0.002, 1.838, 5.507], [-1.594, 4.591, 7.457], [0.002, 1.832, 7.46], [1.597, 4.596, 7.458], [3.187, 1.835, 7.457], [-0.0, 5.514, 8.084], [1.594, 2.756, 8.099], [4.783, 2.75, 8.097], [0.004, -0.009, 8.099], [-0.007, 5.514, 10.034], [-3.181, 5.51, 10.056], [4.775, 2.74, 10.051], [1.586, 2.763, 10.055], [3.168, 1.826, 10.728], [-1.585, 4.578, 10.735], [1.588, 4.614, 10.735], [-0.003, 1.828, 10.749], [-0.069, 5.444, 12.891], [5.398, 0.703, 12.999], [-0.53, 3.072, 12.99], [1.297, 1.502, 13.025], [1.756, 3.877, 13.115], [-2.328, 4.646, 13.13], [3.562, 2.28, 13.144], [-0.067, 1.729, 15.147], [4.034, 0.929, 15.196], [1.769, 0.163, 15.199], [0.378, 4.097, 15.183], [2.671, 4.89, 15.221], [2.209, 2.528, 15.235], [-1.884, 3.306, 15.241], [0.392, 0.43, 17.318], [2.669, 1.219, 17.346], [0.838, 2.793, 17.327], [-0.974, 4.375, 17.344], [4.947, 1.998, 17.328], [3.122, 3.584, 17.358], [1.298, 5.154, 17.331], [1.296, 1.456, 19.466], [3.577, 2.247, 19.461], [1.746, 3.82, 19.472], [-0.073, 5.402, 19.465], [-0.528, 3.029, 19.47], [-2.348, 4.614, 19.461], [5.398, 0.659, 19.453], [2.214, 2.525, 21.607], [-1.891, 3.316, 21.607], [2.674, 4.879, 21.607], [4.035, 0.941, 21.56], [0.382, 4.094, 21.609], [1.746, 0.147, 21.602], [-0.059, 1.726, 21.598]]}}], "notes_on_the_results": {"known_limit": "This design's search didn't favour stoichiometric faces.", "notes": ["the chemical potentials given are in the middle of the range that the two crystals allow; the search could add or remove atoms at those, as if from a reservoir, and the interface energy includes what that gained; had the two crystals been their only source, with pure elements left over, the same cells would give about 2.3 J/m², or less if those elements reacted in turn"]}, "run_times": ["structure search with the learned potential PET-MAD, 3 runs (123 to 231 atoms): 596 to 1,046 s each on 16 vCPUs (AMD EPYC).", "r²SCAN relaxation in our DFT code, 3 runs (123 to 231 atoms): 105 to 664 s each on 16 vCPUs (AMD EPYC).", "r²SCAN single point in our DFT code (214 atoms): 675 s on 60 vCPUs (AMD EPYC).", "r²SCAN single point in our DFT code (231 atoms): 260 s on 60 vCPUs (AMD EPYC).", "r²SCAN single point in our DFT code (123 atoms): 363 s on 16 vCPUs (AMD EPYC)."]}